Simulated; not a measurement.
{"series": "Nb through sheets with O in place of one chalcogen of the upper face", "what_changes": "the sheet", "about": "These values are gathered from the members' own records, and the series may have further members that aren't given here. A pair of members is compared in the methods that have both. The methods disagree on it if two put it in opposite orders, each by more than any stated margin, and it's otherwise too close to tell if one is within that margin. Signs are counted likewise. A percentage is null where the mean size is within the margin. Agreement between methods doesn't show that they're right.", "quantities": [{"quantity": "the barrier for one neutral atom to pass through, from where it lands on the upper face (0 where it falls into the opening; a low one can hide a deep trap, as it leaves out the energy to get away), in eV", "methods_and_checks": ["Plane-wave PAW DFT in our DFT code, on a neutral, free-standing sheet. r²SCAN+rVV10 (in TaS₂ and NbS₂, rev-vdW-DF2) relaxed the minima and paths, which the learned potential PET-MAD-S 1.6 proposed, and the other functionals are single points at its structures. The barriers are unchecked, as we found no measured one for a metal's passage through a known opening. Against related measurements, mostly on supported sheets or bulk crystals, r²SCAN+rVV10 missed two of our marks. Taking a top under the free atom's energy plus 0.3 eV as passable, it gave 4 of 5 reported outcomes (3 of them inferred with DFT's help), but not the only one that was blocked, Au at bilayer silica. For K on graphene it gave a binding 46% (0.46 eV) stronger, and a height just over 7% lower, than those on graphite, against marks of 25% and 7%. It met our marks on 6 bond lengths in graphene's holes (1.2% off on average; 4 are EXAFS fits of N-doped carbon powders) and on adatoms' sites and magnetism (5 of 6 right, but not Co's site). The search can miss a lower path or minimum. A second one, with other random starts and twice the effort, moved 5 of 58 random cases' barriers by over 0.1 eV: one down by 0.4 eV (53%), and four up by 8 to 14%. Another learned potential led DFT to a barrier over 0.1 eV lower in 2 of 27 (by 4 to 5%), and to such a deeper minimum in 1 of 28 (by 7% of its binding). Cells about twice as large moved 10 barriers by 0.05 eV on average (1.5% of their mean, but 45% of the smallest), and their binding energies by up to 7%, though the cases that depend most on the k-mesh weren't among them. In 4 cases VASP, on the same structures, differed by up to 0.02 eV in the barrier (at most 8%) and up to 0.13 eV in the binding energy (29% of that one)."], "members": [{"member": "monolayer 1H-MoSe₂", "note": "A trap lies on the path, out of which the atom has to climb about 2.1 eV in r²SCAN+rVV10, more than the barrier from above. On the way from below the atom meets a trap, out of which it has to climb about 1.6 eV in r²SCAN+rVV10, more than the barrier from that side. The highest hop stays outside the sheet, on one face, so the crossing itself is easier than the barrier. In r²SCAN+rVV10 the cell's moment is 3 μB at the upper landing and 1 at the top, so the barrier assumes that the spin changes freely on the way.", "r²SCAN+rVV10": 1.17, "HSE06+rVV10": 1.24, "rev-vdW-DF2": 0.96, "RPBE": 0.85}, {"member": "monolayer 1H-MoS₂", "note": "A trap lies on the path, out of which the atom has to climb about 4.2 eV in r²SCAN+rVV10, more than the barrier from above. On the way from below the atom meets a trap, out of which it has to climb about 3.2 eV in r²SCAN+rVV10, more than the barrier from that side. In r²SCAN+rVV10 the cell's moment is 3 μB at the upper landing and 1 at the top, so the barrier assumes that the spin changes freely on the way.", "r²SCAN+rVV10": 2.53, "HSE06+rVV10": 2.24, "rev-vdW-DF2": 2.38, "RPBE": 2.45}, {"member": "monolayer 1H-MoTe₂", "note": "A trap lies on the path, out of which the atom has to climb about 4.1 eV in r²SCAN+rVV10, more than the barrier from above. On the way from below the atom meets a trap, out of which it has to climb about 2.2 eV in r²SCAN+rVV10, more than the barrier from that side. In r²SCAN+rVV10 the cell's moment is 3 μB at the upper landing and 5 at the top, so the barrier assumes that the spin changes freely on the way. The top is a crossing of two electronic states, and not a smooth saddle. Other functionals would put that crossing elsewhere, so their single points there are probably too low.", "r²SCAN+rVV10": 1.91, "HSE06+rVV10": 1.84, "rev-vdW-DF2": 1.99, "RPBE": 1.78}, {"member": "monolayer 1H-TaS₂", "rev-vdW-DF2": 3.07, "r²SCAN+rVV10": 3.24, "RPBE": 3.06}, {"member": "monolayer 1H-WSe₂", "note": "A trap lies on the path, out of which the atom has to climb about 3.4 eV in r²SCAN+rVV10, more than the barrier from above. On the way from below the atom meets a trap, out of which it has to climb about 2.4 eV in r²SCAN+rVV10, more than the barrier from that side. The highest hop stays outside the sheet, on one face, so the crossing itself is easier than the barrier. In r²SCAN+rVV10 the cell's moment is 3 μB at the upper landing and 1 at the top, so the barrier assumes that the spin changes freely on the way.", "r²SCAN+rVV10": 1.1, "HSE06+rVV10": 1.2, "rev-vdW-DF2": 0.78, "RPBE": 0.72}, {"member": "monolayer 1H-WS₂", "note": "A trap lies on the path, out of which the atom has to climb about 5.0 eV in r²SCAN+rVV10, more than the barrier from above. On the way from below the atom meets a trap, out of which it has to climb about 4.1 eV in r²SCAN+rVV10, more than the barrier from that side. In r²SCAN+rVV10 the cell's moment is 3 μB at the upper landing and 1 at the top, so the barrier assumes that the spin changes freely on the way.", "r²SCAN+rVV10": 3.1, "HSE06+rVV10": 2.97, "rev-vdW-DF2": 2.94, "RPBE": 3.14}], "agreement": {"margin": 0.1, "all methods": {"on_each_member's_sign": {"agree": 6, "disagree": 0}, "on_each_pair's_order": {"agree": 13, "disagree": 0, "too_close_to_tell": 2}}, "rev-vdW-DF2 against r²SCAN+rVV10": {"on_each_member's_sign": {"agree": 6, "disagree": 0}, "on_each_pair's_order": {"agree": 14, "disagree": 0, "too_close_to_tell": 1}, "mean_difference": -0.155, "mean_absolute_difference_as_percent_of_the_mean_size": 8.4, "mean_absolute_difference_in_changes_between_members_as_percent_of_their_mean_size": 12.8}, "RPBE against r²SCAN+rVV10": {"on_each_member's_sign": {"agree": 6, "disagree": 0}, "on_each_pair's_order": {"agree": 13, "disagree": 0, "too_close_to_tell": 2}, "mean_difference": -0.175, "mean_absolute_difference_as_percent_of_the_mean_size": 8.7, "mean_absolute_difference_in_changes_between_members_as_percent_of_their_mean_size": 16.8}, "HSE06+rVV10 against r²SCAN+rVV10": {"on_each_member's_sign": {"disagree": 0}, "on_each_pair's_order": {"agree": 9, "disagree": 0, "too_close_to_tell": 1}, "mean_difference": -0.064, "mean_absolute_difference_as_percent_of_the_mean_size": 6.7, "mean_absolute_difference_in_changes_between_members_as_percent_of_their_mean_size": 18.3}}}, {"quantity": "the atom's binding energy in the deepest minimum that was found at the opening with the sheet's atoms in their places, from the free atom (positive where it binds), in eV", "methods_and_checks": ["Plane-wave PAW DFT in our DFT code, on a neutral, free-standing sheet. r²SCAN+rVV10 (in TaS₂ and NbS₂, rev-vdW-DF2) relaxed the minima and paths, which the learned potential PET-MAD-S 1.6 proposed, and the other functionals are single points at its structures. The barriers are unchecked, as we found no measured one for a metal's passage through a known opening. Against related measurements, mostly on supported sheets or bulk crystals, r²SCAN+rVV10 missed two of our marks. Taking a top under the free atom's energy plus 0.3 eV as passable, it gave 4 of 5 reported outcomes (3 of them inferred with DFT's help), but not the only one that was blocked, Au at bilayer silica. For K on graphene it gave a binding 46% (0.46 eV) stronger, and a height just over 7% lower, than those on graphite, against marks of 25% and 7%. It met our marks on 6 bond lengths in graphene's holes (1.2% off on average; 4 are EXAFS fits of N-doped carbon powders) and on adatoms' sites and magnetism (5 of 6 right, but not Co's site). The search can miss a lower path or minimum. A second one, with other random starts and twice the effort, moved 5 of 58 random cases' barriers by over 0.1 eV: one down by 0.4 eV (53%), and four up by 8 to 14%. Another learned potential led DFT to a barrier over 0.1 eV lower in 2 of 27 (by 4 to 5%), and to such a deeper minimum in 1 of 28 (by 7% of its binding). Cells about twice as large moved 10 barriers by 0.05 eV on average (1.5% of their mean, but 45% of the smallest), and their binding energies by up to 7%, though the cases that depend most on the k-mesh weren't among them. In 4 cases VASP, on the same structures, differed by up to 0.02 eV in the barrier (at most 8%) and up to 0.13 eV in the binding energy (29% of that one)."], "members": [{"member": "monolayer 1H-MoSe₂", "note": "In r²SCAN+rVV10 a minimum with an atom of the sheet out of its place lies 0.2 eV deeper. In its deepest minimum the guest has taken the site of one Mo, which it has pushed 2.0 Å away. That minimum still counts, as that atom keeps at least half of its bonds.", "r²SCAN+rVV10": 3.73, "HSE06+rVV10": 4.06, "rev-vdW-DF2": 4.22, "RPBE": 3.19}, {"member": "monolayer 1H-MoS₂", "note": "In r²SCAN+rVV10 a minimum with an atom of the sheet out of its place lies 1.7 eV deeper.", "r²SCAN+rVV10": 3.3, "HSE06+rVV10": 3.52, "rev-vdW-DF2": 3.71, "RPBE": 2.64}, {"member": "monolayer 1H-MoTe₂", "note": "In its deepest minimum the guest has opened a bond of the sheet, and pushed one Mo 1.6 Å from its site. That minimum still counts, as each atom keeps at least half of its bonds. The top is a crossing of two electronic states, and not a smooth saddle. Other functionals would put that crossing elsewhere, so their single points there are probably too low.", "r²SCAN+rVV10": 5.33, "HSE06+rVV10": 6.06, "rev-vdW-DF2": 5.68, "RPBE": 4.5}, {"member": "monolayer 1H-TaS₂", "rev-vdW-DF2": 7.27, "r²SCAN+rVV10": 6.5, "RPBE": 6.16}, {"member": "monolayer 1H-WSe₂", "note": "In r²SCAN+rVV10 a minimum with an atom of the sheet out of its place lies 1.45 eV deeper. In its deepest minimum the guest has taken the site of one W, which it has pushed 1.9 Å away. That minimum still counts, as that atom keeps at least half of its bonds.", "r²SCAN+rVV10": 2.99, "HSE06+rVV10": 3.12, "rev-vdW-DF2": 3.53, "RPBE": 2.46}, {"member": "monolayer 1H-WS₂", "note": "In r²SCAN+rVV10 a minimum with an atom of the sheet out of its place lies 1.94 eV deeper.", "r²SCAN+rVV10": 2.52, "HSE06+rVV10": 2.66, "rev-vdW-DF2": 2.91, "RPBE": 1.86}], "agreement": {"margin": 0.1, "all methods": {"on_each_member's_sign": {"agree": 6, "disagree": 0}, "on_each_pair's_order": {"agree": 15, "disagree": 0}}, "rev-vdW-DF2 against r²SCAN+rVV10": {"on_each_member's_sign": {"agree": 6, "disagree": 0}, "on_each_pair's_order": {"agree": 15, "disagree": 0}, "mean_difference": 0.492, "mean_absolute_difference_as_percent_of_the_mean_size": 12.1, "mean_absolute_difference_in_changes_between_members_as_percent_of_their_mean_size": 9.6}, "RPBE against r²SCAN+rVV10": {"on_each_member's_sign": {"agree": 6, "disagree": 0}, "on_each_pair's_order": {"agree": 15, "disagree": 0}, "mean_difference": -0.593, "mean_absolute_difference_as_percent_of_the_mean_size": 14.6, "mean_absolute_difference_in_changes_between_members_as_percent_of_their_mean_size": 10.8}, "HSE06+rVV10 against r²SCAN+rVV10": {"on_each_member's_sign": {"disagree": 0}, "on_each_pair's_order": {"agree": 10, "disagree": 0}, "mean_difference": 0.31, "mean_absolute_difference_as_percent_of_the_mean_size": 8.7, "mean_absolute_difference_in_changes_between_members_as_percent_of_their_mean_size": 21.9}}}]}